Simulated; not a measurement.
{"formula": "Mn3O4", "space_group": "I4_1/amd", "property": "the gap and the moments in a hybrid functional", "method": {"name": "a hybrid functional, starting from the crystal as relaxed in r²SCAN+U (U = 1.7 eV on Mn)", "program": "dft", "settings": {"hybrid": "PBE0"}, "run_in": "PBE0", "as_run": ["The DFT code calculated the crystal as relaxed in r²SCAN+U, with no atom moved and in its magnetic order, in PBE0, which has 25% exact exchange at every range, with the rest of exchange and correlation from PBE."], "in_general": "Bands and any moments are made self-consistent in the hybrid from the ground state's magnetic order, with atoms held and without spin–orbit coupling. The less a crystal screens, the more exact exchange it needs. In our tests against 125 nonmagnetic solids' measured gaps, HSE06 was mostly nearer where PBE0 gave under 5 eV, which averaged 0.5 too wide. PBE0 was nearer above. Beyond 6.5 eV both fell short. The DFT code gives the levels and the moments, and our own scripts find the band edges among them."}, "notes": ["The DFT code calculated the crystal as relaxed in r²SCAN+U, with no atom moved and in its magnetic order, in PBE0, which has 25% exact exchange at every range, with the rest of exchange and correlation from PBE."], "values": {"band_gap_by_PBE0_in_eV": 3.53}, "structure": {"origin_choice": 2, "cell": {"a": 5.78, "c": 9.48}, "sites": [["Mn", "4a", 0, 0.75, 0.125], ["Mn", "8d", 0, 0, 0.5], ["O", "16h", 0, 0.0277, 0.258]], "relaxed_in": "r²SCAN+U (U = 1.7 eV on Mn)", "starting_structure": "a measured one from the Crystallography Open Database"}, "notes_on_the_results": {"notes": ["Band gap (PBE0): 3.53 eV, indirect, from a point near k = (0.38, 0.34, 0.49) to a point near k = (0.5, 0.5, 0.36). At their nearest, the two edges' k-points lie 0.24 Å⁻¹ apart. The least direct gap is 3.56 eV, at a point near k = (0.5, 0.5, 0.36). r²SCAN+U's own gap is 1.44 eV, and its least direct gap is 1.47 eV. Here k is in the reciprocal axes of the conventional cell.", "Moments in PBE0: Mn1 4.05 (4.03 before), Mn2 3.33 (3.35 before) μB, with a net moment of 0.00 μB per formula unit."]}, "run_times": {"this_calculation": ["PBE0 single point with band energies (14 atoms, 4×4×4 k-mesh, bands at 4 k-points, spin-polarised): 6.4 min on 16 vCPUs (Intel Xeon)."]}}